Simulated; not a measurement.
{"material": "amorphous SiO₂/largely crystalline HfO₂ with an oxide layer of 75% B and 25% Ga", "family": "dipole layers between amorphous silica and largely crystalline hafnia", "design": {"dopant": "B", "codopant": "Ga", "share": 25}, "added_cations_1e14_per_cm2": {"B": 5.44, "Ga": 1.81}, "method": "Learned potentials made this structure. NEP89 quenched the two films, and PET-MAD relaxed them, and then, with every mass set to 25 u, melted the middle of the stack at 5000 K, held it at 3200 K for 4.5 ps, cooled it to 1400 K in 9 ps and then to 100 K, and relaxed it. r²SCAN at 500 eV (PAW, Γ point, dipole correction) then relaxed it for up to 12 steps, towards 0.12 eV/Å. Atoms tagged 0 stayed where the potentials put them, and those tagged 2 moved as one body. The undoped stacks' and crystalline oxides' values were calculated beforehand in the DFT code, with the same PAW files. A threshold shift is the vacuum step of a blank, which is the same stack with a layer of HfO₂, less this stack's.", "check_against_measurements": "This method missed its check: for six elements, differences between mean shifts were 0.32 V off, where 0.25 was allowed and predicting no change gives 0.44. That supports a large change's direction, and not its size. The other quantities are unchecked. No measured shift was compared for B. No measured shift was compared for Ga.", "limits": "There is no silicon channel, gate metal or fixed charge, and the layer was put at the interface by hand. The potentials have no explicit long-range electrostatics. PET-MAD's energies favour large dipoles more than r²SCAN's do, so it probably exaggerates differences between layers. The slab's free faces can set its gap. The melt's height is fixed by an assumed volume for each oxide, which the added thickness mostly repeats.", "note": "This is one small glass. Its step scatters from glass to glass by 0.6 to 1.2 V, depending on the layer, so only the mean of many is a prediction. A state's shares are as the DFT code divides it among the atoms, and another division would give other shares.", "zero_of_the_shifts": "The blank only adds HfO₂ to HfO₂, which should shift nothing, yet its vacuum step lies 0.26 ± 0.05 V from that of the stack with no layer, for an unknown cause. So the zero of these shifts is unsure by about that much, and those from the blank were mostly more negative than the measured ones.", "threshold_shift_of_all_cells_V": {"mean": 0.026, "standard_error": 0.08, "cells": 128, "mean_from_the_stack_with_no_layer": 0.29}, "r2SCAN": {"vacuum_step_hafnia_less_silica_eV": -0.378, "slab_gap_eV": 4.292, "highest_filled_state_shares": {"O": 0.95, "Si": 0.0, "Hf": 0.03, "B": 0.01, "Ga": 0.01}, "lowest_empty_state_shares": {"O": 0.41, "Si": 0.01, "Hf": 0.54, "B": 0.01, "Ga": 0.03}, "threshold_shift_V": -1.018, "largest_force_left_eV_per_angstrom": 0.067, "dopants": {"B": {"effective_coordination_number": 2.9, "oxygen_bond_angstrom": 1.366, "share_of_its_oxygens_on_Si": 0.35, "share_of_its_oxygens_on_Hf": 0.59}, "Ga": {"effective_coordination_number": 4.7, "oxygen_bond_angstrom": 1.901, "share_of_its_oxygens_on_Si": 0.0, "share_of_its_oxygens_on_Hf": 0.8}}, "Si_O_Si_bridges": 44, "oxygens_on_one_Si": 8, "O_O_bonds": 0}, "structure_from_the_learned_potentials": {"cell_angstrom": [10.5, 10.5, 29.0], "elements": "O O Si O Si O O O O O Si Si O O O O O O O Si O O Si O O O O O Si O O O O Si O Si O Si O O Si O O O Si O O O Si O Si Si Si Si Si O O O O O O O O O Si Si Si Si O Si O Si O O O Hf O O O O O O O Hf Hf O O O O O Hf Hf O O O O O O Hf Hf O O Hf O Hf O O Hf Hf O Hf Hf O O Hf O Hf O O Hf O O O O O O Hf O Hf O O Hf O O O Hf O Hf Hf O O Hf Hf O B Ga B B B O B O B O Ga O O O O O O O O O", "tags": "11101100100001111100010011001010101110101001101101000000001100000111111121221212111222211121221111211111122112211222122221212222112211121122211211111111111111111111", "positions_angstrom": [[5.264, 1.444, 14.471], [10.223, 4.577, 9.731], [1.213, 0.68, 9.465], [2.556, 7.418, 8.912], [1.523, 0.984, 15.041], [8.751, 1.878, 13.843], [2.048, 0.667, 8.085], [3.734, 3.728, 6.152], [1.164, 9.642, 9.985], [0.396, 8.59, 7.868], [4.088, 7.032, 8.562], [5.14, 9.681, 7.033], [4.251, 5.845, 7.474], [1.307, 1.159, 13.441], [3.676, 1.738, 12.542], [8.249, 4.013, 12.522], [0.161, 7.218, 9.987], [0.783, 5.604, 11.93], [7.866, 5.01, 7.763], [4.957, 4.532, 6.836], [5.914, 10.472, 8.234], [8.262, 10.478, 9.394], [1.022, 4.642, 8.725], [4.654, 8.32, 7.772], [6.467, 2.179, 12.32], [6.618, 8.914, 10.519], [7.579, 8.41, 8.063], [7.849, 2.363, 8.502], [8.087, 2.399, 12.482], [9.134, 9.117, 5.991], [0.536, 1.942, 15.834], [1.551, 3.405, 7.814], [7.147, 4.242, 10.125], [1.189, 8.236, 9.216], [7.138, 9.258, 13.314], [10.149, 5.892, 10.729], [5.062, 7.828, 12.308], [7.139, 3.821, 8.582], [3.62, 5.497, 11.986], [9.204, 5.132, 5.62], [2.249, 5.926, 11.242], [6.347, 9.361, 5.957], [3.873, 10.435, 6.36], [2.192, 5.115, 9.802], [6.106, 9.041, 12.066], [7.524, 7.031, 5.876], [6.2, 5.598, 12.065], [10.334, 1.441, 9.114], [2.306, 0.413, 6.502], [1.868, 1.378, 10.781], [7.704, 5.474, 6.214], [7.001, 9.549, 9.058], [0.225, 5.644, 6.007], [2.143, 3.384, 6.272], [7.676, 8.526, 6.438], [5.615, 3.677, 8.053], [6.231, 4.824, 5.808], [2.024, 1.841, 5.768], [4.859, 6.629, 9.933], [8.733, 1.874, 11.101], [0.423, 7.21, 5.551], [0.58, 5.734, 7.601], [1.295, 9.807, 5.836], [1.266, 4.502, 5.443], [0.193, 8.676, 6.276], [4.919, 6.406, 11.557], [7.546, 5.001, 11.473], [8.774, 1.478, 9.533], [8.659, 6.159, 11.239], [5.221, 1.316, 12.792], [7.174, 10.136, 15.61], [2.339, 0.811, 12.229], [9.121, 6.88, 21.723], [4.994, 6.01, 17.657], [7.371, 9.633, 23.496], [5.624, 8.344, 23.116], [3.645, 0.461, 19.869], [2.126, 4.36, 21.533], [7.385, 3.464, 15.374], [3.875, 1.95, 23.555], [0.505, 8.245, 19.802], [6.723, 7.839, 15.13], [6.825, 5.776, 19.84], [9.128, 3.101, 23.121], [0.373, 0.516, 22.022], [5.629, 4.352, 21.536], [0.377, 1.95, 23.55], [5.613, 0.549, 17.556], [0.22, 0.476, 19.811], [7.529, 3.005, 19.547], [9.122, 8.345, 23.115], [7.46, 9.856, 17.806], [3.869, 9.634, 23.491], [7.373, 7.192, 23.543], [1.369, 9.967, 15.61], [2.41, 0.244, 17.669], [4.045, 5.517, 19.95], [4.096, 2.97, 19.677], [7.373, 5.761, 22.016], [9.556, 3.092, 15.303], [7.965, 0.24, 19.566], [1.515, 5.766, 18.687], [3.958, 1.584, 18.226], [0.444, 3.123, 19.427], [2.167, 4.082, 19.368], [3.87, 7.194, 23.542], [3.873, 4.39, 23.488], [2.238, 9.479, 19.447], [9.227, 2.163, 19.042], [0.369, 9.636, 23.487], [3.872, 5.763, 22.016], [5.235, 7.095, 19.424], [6.376, 8.165, 18.018], [7.377, 1.948, 23.557], [3.874, 0.516, 22.028], [0.375, 4.391, 23.484], [0.991, 6.293, 14.651], [5.627, 9.603, 21.538], [2.124, 6.883, 21.718], [5.628, 3.098, 23.123], [2.126, 1.63, 21.734], [7.687, 5.437, 16.701], [5.623, 6.877, 21.726], [3.962, 3.427, 14.79], [2.121, 9.606, 21.533], [9.126, 4.355, 21.533], [2.126, 3.102, 23.119], [5.626, 1.627, 21.741], [3.945, 4.665, 16.358], [2.865, 3.381, 17.529], [9.124, 1.631, 21.737], [7.375, 0.513, 22.029], [1.726, 8.586, 17.531], [2.401, 7.574, 11.334], [3.705, 8.257, 19.58], [2.122, 8.346, 23.112], [5.506, 3.084, 17.35], [6.608, 1.699, 16.197], [0.372, 5.765, 22.011], [7.378, 4.389, 23.491], [9.117, 9.606, 21.536], [5.854, 4.032, 19.467], [0.228, 7.14, 18.053], [0.374, 7.195, 23.538], [2.143, 8.401, 12.439], [9.597, 9.495, 19.717], [8.785, 5.01, 17.557], [7.01, 9.081, 14.71], [6.932, 4.673, 15.772], [8.307, 1.351, 17.202], [4.006, 2.118, 14.815], [9.214, 5.878, 18.443], [1.836, 9.756, 16.865], [10.429, 4.591, 14.53], [6.306, 6.896, 16.594], [10.479, 7.005, 16.077], [1.535, 7.873, 13.508], [9.156, 8.828, 18.016], [5.807, 5.295, 15.403], [2.64, 5.841, 15.561], [5.244, 10.392, 12.102], [3.109, 1.272, 15.359], [9.26, 3.748, 17.312], [2.563, 9.716, 12.321]]}, "structure_after_r2SCAN": {"cell_angstrom": [10.5, 10.5, 29.0], "elements": "O O Si O Si O O O O O Si Si O O O O O O O Si O O Si O O O O O Si O O O O Si O Si O Si O O Si O O O Si O O O Si O Si Si Si Si Si O O O O O O O O O Si Si Si Si O Si O Si O O O Hf O O O O O O O Hf Hf O O O O O Hf Hf O O O O O O Hf Hf O O Hf O Hf O O Hf Hf O Hf Hf O O Hf O Hf O O Hf O O O O O O Hf O Hf O O Hf O O O Hf O Hf Hf O O Hf Hf O B Ga B B B O B O B O Ga O O O O O O O O O", "tags": "11101100100001111100010011001010101110101001101101000000001100000111111121221212111222211121221111211111122112211222122221212222112211121122211211111111111111111111", "positions_angstrom": [[5.081, 1.478, 14.322], [10.211, 4.563, 9.716], [1.157, 0.676, 9.419], [2.556, 7.418, 8.912], [1.294, 1.092, 14.897], [8.515, 1.856, 13.827], [2.048, 0.667, 8.085], [3.734, 3.728, 6.152], [1.118, 9.65, 9.967], [0.396, 8.59, 7.868], [4.088, 7.032, 8.562], [5.14, 9.681, 7.033], [4.251, 5.845, 7.474], [1.119, 1.288, 13.292], [3.542, 1.789, 12.442], [8.145, 4.003, 12.492], [0.15, 7.203, 9.957], [0.743, 5.613, 11.923], [7.866, 5.01, 7.763], [4.957, 4.532, 6.836], [5.914, 10.472, 8.234], [8.247, 10.469, 9.431], [1.022, 4.642, 8.725], [4.654, 8.32, 7.772], [6.348, 2.19, 12.168], [6.562, 8.896, 10.484], [7.579, 8.41, 8.063], [7.849, 2.363, 8.502], [7.958, 2.393, 12.433], [9.134, 9.117, 5.991], [0.34, 2.073, 15.696], [1.551, 3.405, 7.814], [7.109, 4.282, 10.108], [1.189, 8.236, 9.216], [6.982, 9.386, 13.238], [10.125, 5.886, 10.703], [4.96, 7.884, 12.276], [7.139, 3.821, 8.582], [3.577, 5.546, 11.987], [9.204, 5.132, 5.62], [2.209, 5.967, 11.243], [6.347, 9.361, 5.957], [3.873, 10.435, 6.36], [2.169, 5.13, 9.812], [5.981, 9.102, 11.991], [7.524, 7.031, 5.876], [6.181, 5.678, 12.059], [10.284, 1.422, 9.035], [2.306, 0.413, 6.502], [1.779, 1.432, 10.699], [7.704, 5.474, 6.214], [7.001, 9.549, 9.058], [0.225, 5.644, 6.007], [2.143, 3.384, 6.272], [7.676, 8.526, 6.438], [5.615, 3.677, 8.053], [6.231, 4.824, 5.808], [2.024, 1.841, 5.768], [4.846, 6.626, 9.93], [8.709, 1.889, 11.09], [0.423, 7.21, 5.551], [0.58, 5.734, 7.601], [1.295, 9.807, 5.836], [1.266, 4.502, 5.443], [0.193, 8.676, 6.276], [4.875, 6.445, 11.559], [7.501, 5.036, 11.46], [8.753, 1.474, 9.534], [8.644, 6.162, 11.224], [5.088, 1.351, 12.655], [6.901, 10.226, 15.518], [2.199, 0.872, 12.157], [8.719, 6.95, 21.521], [4.625, 6.086, 17.447], [6.969, 9.703, 23.295], [5.222, 8.414, 22.915], [3.254, 0.529, 19.667], [1.724, 4.43, 21.332], [7.098, 3.553, 15.216], [3.473, 2.02, 23.354], [0.122, 8.324, 19.616], [6.534, 7.92, 15.012], [6.427, 5.847, 19.636], [8.726, 3.172, 22.92], [-0.029, 0.586, 21.821], [5.227, 4.422, 21.335], [-0.025, 2.02, 23.348], [5.279, 0.662, 17.402], [-0.205, 0.557, 19.612], [7.136, 3.068, 19.388], [8.72, 8.415, 22.914], [7.074, 9.92, 17.664], [3.466, 9.704, 23.289], [6.97, 7.263, 23.342], [1.055, 10.068, 15.406], [2.049, 0.328, 17.472], [3.641, 5.58, 19.731], [3.72, 3.026, 19.485], [6.971, 5.831, 21.815], [9.291, 3.16, 15.24], [7.543, 0.29, 19.428], [1.139, 5.842, 18.473], [3.596, 1.648, 18.034], [0.096, 3.205, 19.261], [1.816, 4.173, 19.169], [3.468, 7.265, 23.341], [3.471, 4.46, 23.287], [1.859, 9.551, 19.253], [8.871, 2.238, 18.962], [-0.033, 9.706, 23.286], [3.47, 5.833, 21.815], [4.834, 7.156, 19.23], [5.974, 8.249, 17.849], [6.975, 2.018, 23.356], [3.472, 0.586, 21.827], [-0.027, 4.461, 23.283], [0.662, 6.353, 14.471], [5.225, 9.673, 21.337], [1.722, 6.953, 21.517], [5.226, 3.168, 22.922], [1.724, 1.7, 21.533], [7.355, 5.527, 16.549], [5.221, 6.947, 21.525], [3.744, 3.455, 14.607], [1.719, 9.676, 21.331], [8.723, 4.425, 21.332], [1.724, 3.172, 22.917], [5.224, 1.697, 21.54], [3.635, 4.713, 16.158], [2.531, 3.468, 17.326], [8.722, 1.701, 21.536], [6.973, 0.584, 21.828], [1.346, 8.67, 17.334], [2.328, 7.618, 11.327], [3.303, 8.316, 19.403], [1.72, 8.417, 22.911], [5.176, 3.196, 17.176], [6.338, 1.814, 16.086], [-0.03, 5.835, 21.81], [6.976, 4.459, 23.29], [8.715, 9.676, 21.335], [5.472, 4.093, 19.276], [-0.146, 7.224, 17.864], [-0.028, 7.265, 23.337], [1.967, 8.475, 12.392], [9.2, 9.549, 19.531], [8.436, 5.111, 17.421], [6.803, 9.174, 14.621], [6.632, 4.766, 15.592], [8.01, 1.449, 17.099], [3.799, 2.149, 14.621], [8.844, 5.988, 18.309], [1.478, 9.839, 16.673], [10.118, 4.64, 14.406], [5.973, 6.967, 16.426], [10.136, 7.053, 15.891], [1.239, 7.977, 13.39], [8.769, 8.895, 17.826], [5.512, 5.389, 15.204], [2.311, 5.86, 15.335], [5.099, 10.443, 11.921], [2.902, 1.306, 15.19], [8.928, 3.854, 17.188], [2.428, 9.782, 12.298]]}, "run_times": ["melt and quench of 2 cells with the learned potential PET-MAD, 64 runs (164 atoms): 2,203 to 5,410 s each on 4 vCPUs (AMD EPYC, Intel Xeon).", "r²SCAN relaxation, 128 runs (164 atoms): 99 to 746 s each on 16 vCPUs (AMD EPYC, Intel Xeon).", "HSE06 single point, 4 runs (164 atoms): 382 to 985 s each on 16 vCPUs (AMD EPYC, Intel Xeon)."]}